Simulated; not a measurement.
{"formula": "BaCa2Pt7B2", "space_group": "R-3m", "property": "relaxed structure and formation energy", "method": {"name": "r²SCAN", "program": "our DFT code", "known_error": "On alloys and other crystals with few anions or none in our tests, it missed measured formation enthalpies by 0.05 eV per atom and volumes by 1.5% on average. Its competing phases and elements may have used any of our builds. Put on one zero, their energies agreed within 0.13 meV per atom in nine of ten, but about one magnetic run in fifty ended in another state."}, "notes": ["A learned potential took the relaxation's first steps, and DFT finished it. No distortion of lower symmetry was looked for, except any that an order of spins or orbitals brings, so the crystal may be unstable against one.", "The values with spin–orbit coupling rest on a further run, with no atom moved. All the others leave it out. In our tests on six compounds, our DFT code and VASP differed by 0.01 eV per atom on average in the coupling's effect on the formation energy.", "The hull is built from a list of measured and predicted phases of these elements, in the same method. Most of those were relaxed by a learned potential and then loosely by DFT, which in a few left the potential's cell as it was.", "In our tests the cohesive energies of 22 transition metals missed by 0.4 eV per atom on average, and a compound carries its elements' errors in proportion.", "The states at the Fermi level are averaged over about 0.1 eV.", "A label such as Pt1 counts that element's sites, in the structure's order.", "Our list of phases has no other structure of this formula, so none was compared."], "values": {"formation_energy_eV_per_atom": -0.806, "energy_above_hull_meV_per_atom": 72, "cohesive_energy_eV_per_atom": 5.67, "band_gap_eV": 0.0, "states_at_fermi_level_per_eV_per_atom": 0.23, "unenhanced_sommerfeld_coefficient_mJ_per_K2_per_mol_of_atoms": 0.55, "density_g_per_cm3": 12.91, "volume_Å3_per_atom": 17.2, "magnetic_order": "none", "formation_energy_with_spin_orbit_eV_per_atom": -0.775, "band_gap_with_spin_orbit_eV": 0.0, "states_at_fermi_level_with_spin_orbit_per_eV_per_atom": 0.24, "dimensions_of_bonding": 3, "is_polar": false, "nearest_neighbours_Å": {"Pt–B": 2.19, "Pt–Pt": 2.78, "Ca–Pt": 3.18, "Ba–Pt": 3.19}, "neighbours": {"Ba": "12 Pt at 3.19 Å, 6 B at 3.24 Å and 2 Ca at 3.34 Å", "Ca": "12 Pt (3 at 3.18, 3 at 3.27 and 6 at 3.34 Å), 1 Ba at 3.34 Å and 3 Ca at 3.36 Å", "Pt1": "6 Pt at 2.78 Å and 6 Ca at 3.27 Å [icosahedron]", "Pt2": "2 B at 2.19 and 2.25 Å (94° apart), 6 Pt (3 at 2.78, 2 at 2.83 and 1 at 3.04 Å), 3 Ca (1 at 3.18 and 2 at 3.34 Å) and 2 Ba at 3.19 Å", "B": "6 Pt (3 at 2.19 and 3 at 2.25 Å) and 3 Ba at 3.24 Å [BPt₆Ba₃ tricapped trigonal prism]"}, "lowest_mixture_of_other_formulas": [{"formula": "Ca3Pt7B2", "space_group": "R-3m", "share_of_atoms": 0.5, "formation_energy_eV_per_atom": -0.917, "structure_is_by_analogy": true}, {"formula": "Ba2CaPt7B2", "space_group": "R-3m", "share_of_atoms": 0.5, "formation_energy_eV_per_atom": -0.84, "structure_is_from": "OQMD"}], "energy_above_that_mixture_meV_per_atom": 72}, "structure": {"cell": {"a": 5.604, "c": 22.762}, "sites": [["Ba", "3a", 0, 0, 0], ["Ca", "6c", 0, 0, 0.1468], ["Pt", "3b", 0, 0, 0.5], ["Pt", "18h", 0.1653, 0.8347, 0.4], ["B", "6c", 0, 0, 0.3306]], "relaxed_in": "r²SCAN", "before_relaxation": {"source": "a calculated one from the Open Quantum Materials Database", "space_group": "R-3m", "cell": {"a": 5.645, "c": 22.903}, "sites": [["Ba", "3a", 0, 0, 0], ["Ca", "6c", 0, 0, 0.147], ["Pt", "3b", 0, 0, 0.5], ["Pt", "18h", 0.1655, 0.8345, 0.4], ["B", "6c", 0, 0, 0.3309]]}}, "notes_on_the_results": {"notes": ["The formation energy is relative to bcc Ba, fcc Ca, fcc Pt and α-rhombohedral B.", "No lower state came from starting with parallel spins."]}, "run_times": {"relaxation_and_ground_state": ["The learned potential PET-MAD, first guess at the structure, which DFT may not use (12 atoms): 17 s on 4 vCPUs (AMD EPYC).", "Our DFT code, r²SCAN single point, 5 runs (12 atoms): from 11 s (49 k-points, spin-polarised) to 32 s (500 k-points) on 4 vCPUs (Intel Xeon), summing to 1.7 min.", "Our DFT code, r²SCAN relaxation, 2 runs (12 atoms): 8 s (196 k-points, 6 steps) and 10 s (500 k-points, 3 steps) on 16 vCPUs (AMD EPYC).", "Our DFT code, r²SCAN single point with band energies (12 atoms, 245 k-points, bands at 150 k-points): 9 s on 16 vCPUs (AMD EPYC).", "Our DFT code, r²SCAN single point with density of states (12 atoms, 108 k-points, 864-point k-mesh for the density of states): 8 s on 16 vCPUs (AMD EPYC).", "Our DFT code, r²SCAN+SOC single point with density of states (12 atoms, 108 k-points, 864-point k-mesh for the density of states): 20 s on 16 vCPUs (AMD EPYC).", "Together these used 23 vCPU-minutes."]}}